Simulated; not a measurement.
{"formula": "TlCa2PuBr8", "space_group": "P2/m", "property": "magnetic ground state among collinear orders", "method": {"name": "r²SCAN+rVV10", "program": "dft", "known_error": "On compounds of Ce, Yb and the actinides in our tests, it told rightly whether a magnet has a net moment or is an antiferromagnet in 29 of 41, and gave moments to 30 of 43 that have no magnetic order."}, "notes": ["The moments are spins alone, and a site's is that within a sphere whose radius is about 0.4 of its atom's shortest bond.", "The values with spin–orbit coupling rest on a further run, with no atom moved and the spins started along c. All the others leave it out. A small change in an actinide's spin doesn't show that the coupling matters little.", "A partly filled 5f shell has several states in r²SCAN, and a calculation can end in one that is up to 0.1 eV per atom above the lowest, with another gap and another ranking of the magnetic orders.", "The moments on plutonium are the spins alone, without the orbital moment, which opposes the spin and is usually as large or larger. The real moments on plutonium, and their order, may be quite different, or they may vanish. With five 5f electrons plutonium's real moment is about 1 μB at most, and with six it is zero, so a larger spin here doesn't mean a larger real moment.", "r²SCAN puts the filled 5f levels of plutonium too high and the empty ones too low, so the real gap may be much wider than r²SCAN's, as it was by 1.5 to 2 eV in our tests of three dioxides.", "With spin–orbit coupling a gap in r²SCAN+rVV10 is usually too narrow, so it needn't be nearer the real one than the gap without."], "caution": "Some of these results are doubtful; see the notes after them.", "values": {"magnetic_order": "ferromagnetic", "kind_of_order_is_decided_in_this_method": false, "net_moment_μB_per_formula_unit": 5.0, "magnetisation_T": 0.14, "site_moments_μB": {"Pu": 4.8}, "with_spin_orbit": {"sizes_of_spin_moments_μB": {"Pu": 4.64}, "net_spin_moment_μB_per_formula_unit": 4.86}, "without_it_on_the_same_k_points": {"sizes_of_spin_moments_μB": {"Pu": 4.8}, "net_spin_moment_μB_per_formula_unit": 5.0}}, "structure": {"cell": {"a": 6.699, "b": 8.881, "c": 6.988, "beta": 90.41}, "sites": [["Tl", "1a", 0, 0, 0], ["Ca", "2l", 0.5, 0.2457, 0.5], ["Pu", "1b", 0, 0.5, 0], ["Br", "2m", 0.2614, 0, 0.6243], ["Br", "2n", 0.2551, 0.5, 0.6563], ["Br", "4o", 0.2616, 0.2785, 0.1559]], "relaxed_in": "r²SCAN+rVV10", "starting_structure": "a calculated one from the Alexandria database"}, "ground_state": {"method": "r²SCAN+rVV10", "program": "dft", "energy_above_hull_meV_per_atom": 67}, "notes_on_the_results": {"notes": ["The lowest orders that were compared lie within 1 meV per magnetic atom of each other, so in this method the crystal would order only below about 10 K, if at all, unless other pairs of spins couple more strongly.", "The magnetic order is undecided, since the lowest states are too close to rank with confidence. One of them has opposed spins and no net moment, and the values are for another.", "This is the lowest state found from eight collinear starts. With the full k-points, and relaxed only where that promised a gain, the best other state, in which the share of Pu–Pu pairs that are opposed is none at 6.70 Å, all at 6.99 Å and all at 8.88 Å, lies 0.1 meV per Pu higher."]}}